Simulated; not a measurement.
{"formula": "ZrRhIrIn", "space_group": "I-4m2", "property": "electric field gradients and quadrupole couplings", "method": {"name": "r²SCAN", "program": "dft", "known_error": "These runs use's own PAW data, which differ from the ground state's."}, "notes": ["The gradients are for atoms at rest. Vzz is the tensor's principal value of largest size. A coupling is the size of eQVzz/h, for the isotope's tabulated quadrupole moment Q (Stone, IAEA, INDC(NDS)-0833, 2021).", "Spin–orbit coupling is left out, which can move the gradients at and beside Ir and In. In our tests it moved some heavy elements' by next to nothing, and Bi's in Bi₂Se₃ by over half."], "caution": "Some of these results are doubtful; see the notes after them.", "values": {"sites": {"Zr": {"Vzz_1e21_V_per_m2": -0.9, "asymmetry": 0.0, "isotope": "91Zr", "quadrupole_coupling_size_MHz": 3.81, "highest_NQR_line_MHz": 1.14}, "Rh": {"Vzz_1e21_V_per_m2": 0.36, "asymmetry": 0.0}, "Ir": {"Vzz_1e21_V_per_m2": 4.68, "asymmetry": 0.0, "Vzz_axis": "along c", "isotope": "191Ir", "quadrupole_coupling_size_MHz": 92.3, "highest_NQR_line_MHz": 46.1}, "In": {"Vzz_1e21_V_per_m2": 0.74, "asymmetry": 0.0, "isotope": "115In", "quadrupole_coupling_size_MHz": 13.9, "highest_NQR_line_MHz": 2.31}}}, "structure": {"cell": {"a": 4.355, "c": 7.164}, "sites": [["Zr", "2a", 0, 0, 0], ["Rh", "2c", 0, 0.5, 0.25], ["Ir", "2d", 0, 0.5, 0.75], ["In", "2b", 0, 0, 0.5]], "relaxed_in": "r²SCAN", "starting_structure": "a calculated one from the Open Quantum Materials Database"}, "ground_state": {"method": "r²SCAN", "program": "dft", "energy_above_hull_meV_per_atom": 0, "magnetic_order": "none"}, "notes_on_the_results": {"notes": ["By Löwdin's projections in the DFT code, Ir's d orbitals hold 8.10 electrons, and dxy + dx²−y² − (dxz + dyz)/2 − dz² is −0.06, with z along the axis of Vzz. These counts move charge from anions to cations, so they compare only between sites with like neighbours, and to about 0.03 electron. A positive imbalance makes Vzz more positive, but uneven p orbitals, which aren't counted, often outweigh it.", "The gradient at Ir is less sure than the known error says.", "At Zr, Rh and In, a coarser mesh of k-points may change the gradient by up to a quarter, or by 0.04 × 10²¹ V/m² where it is small."]}, "run_times": {"this_property": ["r²SCAN single point with electric field gradients (4 atoms, 15,552 k-points): 2.0 min on 4 vCPUs (Intel Xeon).", "r²SCAN single point with electric field gradients on a coarser k-mesh as a check (4 atoms, 19×19×19 k-mesh): 2.0 min on 4 vCPUs (Intel Xeon).", "r²SCAN single point (4 atoms, 15×15×15 k-mesh): 31 s on 4 vCPUs (AMD EPYC).", "Together these used 18 vCPU-minutes."]}}